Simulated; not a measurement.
{"title": "The resistivity that dilute P adds to Ni2Si", "method": "Plane-wave PAW DFT in our DFT code, at 570 eV with a Fermi–Dirac smearing of 0.1 eV. In a small cell of 72 sites, r²SCAN relaxed each defect from one or more shaken starts with no symmetry, and the lowest end was searched for lower electronic and magnetic states in each functional but LAK, which is run without spin, and only where r²SCAN finds no moment. A moment that gains under 0.01 eV is dropped. That form, and up to two within 0.2 eV of it, were then relaxed with their symmetry held in a large cell of 192 sites at the crystal's own lattice, which chose between them. The resistivity is that of a lone defect in the infinite metal, to all orders in the large cell's self-consistent potential (on 3×3×3 k-points), and is averaged over its equivalent sites and orientations. One at.% is one defect for each 100 of the crystal's atoms. Between the sites, a separate search in that small cell began from the host's own relaxed interstitials, with the guest in the place of a neighbouring host atom. Up to five of its lowest new ends were further starts, and were ranked in the large cell too. One is taken if it's lower by about 0.02 eV or more. Another start between the sites, which was ranked likewise, was the lowest form of a wider search of ours, in which learned potentials proposed forms and VASP relaxed them. At the Ni site 4c (number 1) and the Ni site 4c (number 2), a separate search in that small cell began with the guest in holes beside the empty site, or in the place of an unlike neighbour that had moved onto it. A few of its lowest new ends were further starts, and were ranked in the large cell too. One is taken if it's lower by about 0.02 eV or more. At the Ni site 4c (number 1) and the Ni site 4c (number 2), a lower form of another sort, with the guest well off that site or a host atom off its own, is given separately, as a pair. Its gain is from the final runs, while the energies of the next lowest ends are the relaxations', so the two can differ. PBEsol, RPBE and LAK take the same structure, scaled to their own volume of the crystal. It's the cold, dilute limit, with no phonons, clusters or Kondo effect, and with no spin–orbit coupling unless that is named.", "our tests": "In our r²SCAN tests on about ten symmetric defects in six good metals, a denser mesh or a smearing of 0.04 eV changed the resistivity by at most 2%, and a cell of half the size by at most 4% (or 5% for one very weak scatterer). On 28 impurities' places, about twice as many fresh starts of the same kinds found nothing lower by more than about 0.01 eV, but other kinds of start often did. The functionals' spread is no bound on the error. Every guest between the sites also had a separate search, which began with it in a host atom's place. That found a lower form for about one in twelve, all in compounds, and their records give that form or tell of it. About half of all the guests between the sites also had a wider search in VASP, which led to a form lower than ours for about 4% of them, so some of the rest probably have one too. Where H, B, C, N, O, F, P, S, Cl or Ar stands for a host atom, it was also searched from farther off that site. That found a lower form or pair at about one site in five, as their records say. Other guests had that search only in a few roomy hosts. About 600 of the searched sites also had a wider search in VASP, which led to a still lower form or pair at about 4% of them, so some of the rest probably have one too.", "lab check": "This method passed its lab check on elemental metals. The main method differed from the measured residual resistivities of 67 solutes and vacancies, in 12 elemental metals, by 30% on average, where our limit for passing is 35%. The 6 vacancies were off by a factor of 1.6 on average (5 too high), and the 12 solutes in cobalt by a factor of 1.6 on average (11 too low). The worst was a magnetic solute, too low by a factor of 4.9 in r²SCAN, but within a quarter in three other functionals. The main method differed from 6 less certain values, among them Ru's only two, by a factor of 2.3 on average. We found no measurement for Rh, Ir or a compound.", "host": {"formula": "Ni2Si", "structure": "δ phase", "space group": "Pnma (62)", "a, b and c in r²SCAN, Å": [4.929, 3.699, 7.012]}, "defects": [{"defect": "P as an extra atom that has pushed Si off its site", "the added resistivity in the dilute limit, in µΩ·cm per at.%, as a mean over directions": {"r²SCAN": 32.7, "PBEsol": 32.7, "RPBE": 33.3, "LAK": 34.0}, "the methods' range, as % of their mean": 4, "that resistivity along each axis, in r²SCAN": {"a": 33.0, "b": 28.4, "c": 36.8}, "that resistivity from the small cell, in r²SCAN": {"relaxed": 38.9}, "the relaxed defect, in r²SCAN": {"nearest atoms' distances from it, Å (and those of their sites in the perfect crystal)": ["1 Ni at 2.03 (2.90)", "1 Ni at 2.11 (2.02)", "1 Ni at 2.13 (1.98)", "2 Ni at 2.25 (2.20)", "2 Ni at 2.37 (2.44)", "2 Ni at 2.51 (2.51)"], "largest move of a host atom, Å": 3.07, "its distance from the nearest site, which is Si's, Å": 0.57, "host atoms that moved over 1 Å": ["Ni by 1.37 Å, to 1.37 Å from the nearest site, which is its own", "Si by 3.07 Å, to 0.70 Å from the nearest site, which is Ni's"], "swelling of the crystal at a fixed number of sites, Å³, from the stress": 17.7, "Bader charge, e": -0.33, "host atoms' median Bader charges, e": {"Si": 0.57}}, "search": {"starts": 7, "of which ended in this form": 1, "next lowest ends, in r²SCAN": [{"eV higher, in the large cell": 0.4, "nearest atoms": {"Ni": 5, "Si": 1}, "shortest distance, Å": 2.03}, {"eV higher, in the large cell": 0.49, "nearest atoms": {"Ni": 8}, "shortest distance, Å": 2.12}, {"eV higher, in the large cell": 0.65, "nearest atoms": {"Ni": 9, "Si": 1}, "shortest distance, Å": 2.2}]}, "doubts": ["Some of these results are doubtful; see the notes after them."], "notes_on_the_results": {"doubts": ["The small cell's value is 19% higher, so the large one's may not have converged.", "A host atom has moved 3.07 Å from its site, so the method is less reliable for it.", "Even the large cell's outer half moves by 0.04 Å (rms), where under 0.01 is usual, so the defect's resistivity and energy may depend on the cell."]}}, {"defect": "P on the Si site", "the added resistivity in the dilute limit, in µΩ·cm per at.%, as a mean over directions": {"r²SCAN": 3.95, "PBEsol": 3.84, "RPBE": 3.97, "LAK": 4.29}, "the methods' range, as % of their mean": 11, "that resistivity along each axis, in r²SCAN": {"a": 3.75, "b": 3.54, "c": 4.57}, "that resistivity from the small cell, in r²SCAN": {"relaxed": 4.11, "with the host's atoms left on their sites": 3.9}, "the relaxed defect, in r²SCAN": {"nearest atoms' distances from it, Å (and those of their sites in the perfect crystal)": ["1 Ni at 2.22 (2.21)", "1 Ni at 2.24 (2.29)", "2 Ni at 2.25 (2.28)", "2 Ni at 2.28 (2.37)", "1 Ni at 2.35 (2.44)", "2 Ni at 2.52 (2.50)"], "largest move of a host atom, Å": 0.12, "distance from the site's middle, Å": 0.1, "swelling of the crystal at a fixed number of sites, Å³, from the stress": 0.3, "Bader charge, e": -0.35, "host atoms' median Bader charges, e": {"Si": 0.56}}, "search": {"starts": 2, "of which ended in this form": 2}}, {"defect": "P on the Ni site 4c (number 1)", "the added resistivity in the dilute limit, in µΩ·cm per at.%, as a mean over directions": {"r²SCAN": 28.2, "PBEsol": 28.3, "RPBE": 28.5, "LAK": 28.8}, "the methods' range, as % of their mean": 2, "that resistivity along each axis, in r²SCAN": {"a": 27.9, "b": 23.8, "c": 33.0}, "that resistivity from the small cell, in r²SCAN": {"relaxed": 28.3, "with the host's atoms left on their sites": 29.4}, "the relaxed defect, in r²SCAN": {"nearest atoms' distances from it, Å (and those of their sites in the perfect crystal)": ["1 Ni at 2.21 (2.21)", "1 Ni at 2.34 (2.42)", "1 Ni at 2.48 (2.54)", "2 Ni at 2.49 (2.52)", "2 Si at 2.49 (2.47)", "2 Ni at 2.56 (2.67)", "2 Si at 2.56 (2.37)"], "largest move of a host atom, Å": 0.2, "distance from the site's middle, Å": 0.35, "swelling of the crystal at a fixed number of sites, Å³, from the stress": 4.0, "Bader charge, e": -0.57, "host atoms' median Bader charges, e": {"Si": 0.56}}, "search": {"starts": 2, "of which ended in this form": 2}, "doubts": ["Some of these results are doubtful; see the notes after them."], "notes_on_the_results": {"doubts": ["In r²SCAN it's only metastable, since the same atoms are 0.49 eV lower as a pair: P on one of Si's sites, near Si on the Ni site 4c (number 1)."]}}, {"defect": "P on the Ni site 4c (number 2)", "the added resistivity in the dilute limit, in µΩ·cm per at.%, as a mean over directions": {"r²SCAN": 30.5, "PBEsol": 30.5, "RPBE": 30.7, "LAK": 31.5}, "the methods' range, as % of their mean": 3, "that resistivity along each axis, in r²SCAN": {"a": 27.6, "b": 29.7, "c": 34.2}, "that resistivity from the small cell, in r²SCAN": {"relaxed": 30.2, "with the host's atoms left on their sites": 37.4}, "the relaxed defect, in r²SCAN": {"nearest atoms' distances from it, Å (and those of their sites in the perfect crystal)": ["1 Ni at 2.34 (2.44)", "2 Si at 2.41 (2.25)", "1 Si at 2.44 (2.27)", "2 Ni at 2.47 (2.62)", "1 Si at 2.49 (2.41)", "1 Ni at 2.50 (2.58)", "2 Ni at 2.52 (2.57)", "2 Ni at 2.79 (2.74)"], "largest move of a host atom, Å": 0.19, "distance from the site's middle, Å": 0.12, "swelling of the crystal at a fixed number of sites, Å³, from the stress": 4.8, "Bader charge, e": -0.78, "host atoms' median Bader charges, e": {"Si": 0.56}}, "search": {"starts": 2, "of which ended in this form": 2}, "doubts": ["Some of these results are doubtful; see the notes after them."], "notes_on_the_results": {"doubts": ["In r²SCAN it's only metastable, since the same atoms are 0.44 eV lower as a pair: P on one of Si's sites, near Si on the Ni site 4c (number 2)."]}}], "lower pairs": [{"defect": "P on one of Si's sites, near Si on the Ni site 4c (number 1)", "the added resistivity in the dilute limit, in µΩ·cm per at.%, as a mean over directions": {"r²SCAN": 28.1, "PBEsol": 28.1, "RPBE": 28.6, "LAK": 29.3}, "the methods' range, as % of their mean": 4, "its energy less that of P on the Ni site 4c (number 1), which has the same atoms, eV": {"r²SCAN": -0.49, "PBEsol": -0.34, "RPBE": -0.31}, "that resistivity along each axis, in r²SCAN": {"a": 27.6, "b": 23.0, "c": 33.8}, "that resistivity from the small cell, in r²SCAN": {"relaxed": 28.3}, "the relaxed defect, in r²SCAN": {"nearest atoms' distances from it, Å (and those of their sites in the perfect crystal)": ["1 Ni at 2.15 (2.08)", "1 Ni at 2.21 (2.25)", "2 Ni at 2.25 (2.40)", "2 Ni at 2.26 (2.33)", "2 Ni at 2.39 (2.39)"], "largest move of a host atom, Å": 2.71, "distance from the site's middle, Å": 2.65, "its distance from the nearest site, which is Si's, Å": 0.25, "host atoms that moved over 1 Å": ["Si by 2.71 Å, to 0.33 Å from the nearest site, which is Ni's"], "swelling of the crystal at a fixed number of sites, Å³, from the stress": 3.8, "Bader charge, e": -0.33, "host atoms' median Bader charges, e": {"Si": 0.56}}, "search": {"starts": 3, "of which ended in this form": 1, "next lowest ends, in r²SCAN": [{"eV higher, in the large cell": 0.51, "nearest atoms": {"Ni": 7, "Si": 4}, "shortest distance, Å": 2.21}]}}, {"defect": "P on one of Si's sites, near Si on the Ni site 4c (number 2)", "the added resistivity in the dilute limit, in µΩ·cm per at.%, as a mean over directions": {"r²SCAN": 25.5, "PBEsol": 25.5, "RPBE": 25.8, "LAK": 26.5}, "the methods' range, as % of their mean": 4, "its energy less that of P on the Ni site 4c (number 2), which has the same atoms, eV": {"r²SCAN": -0.44, "PBEsol": -0.3, "RPBE": -0.26}, "that resistivity along each axis, in r²SCAN": {"a": 21.8, "b": 25.3, "c": 29.3}, "that resistivity from the small cell, in r²SCAN": {"relaxed": 27.7}, "the relaxed defect, in r²SCAN": {"nearest atoms' distances from it, Å (and those of their sites in the perfect crystal)": ["2 Ni at 2.20 (2.20)", "1 Ni at 2.22 (2.20)", "2 Ni at 2.26 (2.41)", "1 Ni at 2.27 (2.29)", "1 Si at 2.47 (0.17)", "2 Ni at 2.53 (2.58)"], "largest move of a host atom, Å": 2.32, "distance from the site's middle, Å": 2.44, "its distance from the nearest site, which is Si's, Å": 0.17, "host atoms that moved over 1 Å": ["Si by 2.32 Å, to 0.09 Å from the nearest site, which is Ni's"], "swelling of the crystal at a fixed number of sites, Å³, from the stress": 4.3, "Bader charge, e": -0.42, "host atoms' median Bader charges, e": {"Si": 0.56}}, "search": {"starts": 5, "of which ended in this form": 1, "next lowest ends, in r²SCAN": [{"eV higher, in the large cell": 0.01, "nearest atoms": {"Ni": 8, "Si": 1}, "shortest distance, Å": 2.18}, {"eV higher, in the large cell": 0.05, "nearest atoms": {"Ni": 9, "Si": 1}, "shortest distance, Å": 2.21}, {"eV higher, in the large cell": 0.45, "nearest atoms": {"Ni": 8, "Si": 4}, "shortest distance, Å": 2.34}]}, "doubts": ["Some of these results are doubtful; see the notes after them."], "notes_on_the_results": {"doubts": ["In r²SCAN the pair is hardly bound, if at all, as its energy is +0.08 eV against two separate defects, P on the Si site and Si on the Ni site 4c (number 2).", "Another form lies within 0.04 eV, and may be the real one."]}}], "where it sits": {"about": "Each place's energy over the lowest one's, in eV, with any host atom that it replaces returned to the crystal. Vibrations are left out, and this doesn't say how much dissolves. Those of the lower pairs that have a displaced host atom are left out of all this, and can be the lowest near a bound. The energies depend on the host's chemical potentials, and are given at the two outer bounds, where one of its own point defects costs nothing. A compound that forms a second phase first can stop an eV or more short of either. A functional is left out if those defects lack it, or if in it they would form by themselves. A place that is lowest at both bounds is lowest at any composition, and otherwise these don't settle it.", "at the bound that is rich in Ni": {"as an extra atom that has pushed Si off its site": {"r²SCAN": 4.52, "PBEsol": 4.47, "RPBE": 4.08}, "on the Si site": {"r²SCAN": 0.0, "PBEsol": 0.0, "RPBE": 0.0}, "on the Ni site 4c (number 1)": {"r²SCAN": 3.79, "PBEsol": 3.54, "RPBE": 3.31}, "on the Ni site 4c (number 2)": {"r²SCAN": 4.09, "PBEsol": 3.89, "RPBE": 3.57}}, "at the bound that is rich in Si": {"as an extra atom that has pushed Si off its site": {"r²SCAN": 2.28, "PBEsol": 2.29, "RPBE": 2.04}, "on the Si site": {"r²SCAN": 0.0, "PBEsol": 0.0, "RPBE": 0.0}, "on the Ni site 4c (number 1)": {"r²SCAN": 0.44, "PBEsol": 0.27, "RPBE": 0.24}, "on the Ni site 4c (number 2)": {"r²SCAN": 0.74, "PBEsol": 0.62, "RPBE": 0.5}}, "halfway between those": {"as an extra atom that has pushed Si off its site": {"r²SCAN": 3.4, "PBEsol": 3.38, "RPBE": 3.06}, "on the Si site": {"r²SCAN": 0.0, "PBEsol": 0.0, "RPBE": 0.0}, "on the Ni site 4c (number 1)": {"r²SCAN": 2.11, "PBEsol": 1.91, "RPBE": 1.77}, "on the Ni site 4c (number 2)": {"r²SCAN": 2.42, "PBEsol": 2.26, "RPBE": 2.03}}}, "series": ["The resistivity of P between the sites in conductors for wiring", "The resistivity of foreign atoms between the sites of Ni2Si", "The resistivity of P in place of an atom in conductors for wiring", "The resistivity of foreign atoms on the Si site of Ni2Si", "The resistivity of foreign atoms on the Ni site 4c (number 1) of Ni2Si", "The resistivity of foreign atoms on the Ni site 4c (number 2) of Ni2Si", "The resistivity of P paired with a vacancy or a displaced atom in conductors for wiring"], "structures, in r²SCAN": {"crystal": {"primitive vectors, Å": [[0.0, -3.699, 0.0], [-4.9287, 0.0, 0.0], [0.0, 0.0, -7.0117]], "atoms, Å": ["Si -1.0332 -2.7742 -6.2098", "Si -3.8955 -0.9247 -0.8019", "Si -3.4975 -2.7742 -4.3077", "Si -1.4312 -0.9247 -2.7039", "Ni -0.2097 -2.7742 -1.4455", "Ni -4.719 -0.9247 -5.5661", "Ni -2.6741 -2.7742 -2.0603", "Ni -2.2546 -0.9247 -4.9514", "Ni -0.8422 -2.7742 -3.9257", "Ni -4.0865 -0.9247 -3.086", "Ni -3.3066 -2.7742 -6.5918", "Ni -1.6221 -0.9247 -0.4198"], "supercell, in primitive vectors": [[0, 0, 2], [2, 2, 1], [-2, 2, -1]]}, "P as an extra atom that has pushed Si off its site": {"place in the crystal, Å": [1.467, -0.925, 5.848], "nearest atoms, from there": ["P 0 0 0", "Ni -1.582 0 1.273", "Ni -0.66 0 -2.004", "Ni 1.983 0 0.778", "Ni 0.829 -1.864 -0.96", "Ni 0.829 1.864 -0.96", "Ni 0.15 -1.766 1.576", "Ni 0.15 1.766 1.576", "Ni -1.685 -1.828 -0.343", "Ni -1.685 1.828 -0.343", "Si 2.151 0 -1.569", "Si -2.955 0 -1.632", "Ni 1.143 0 3.257", "Si -1.285 0 3.31", "Si 2.43 -1.872 1.981", "Si 2.43 1.872 1.981", "Si -0.048 -1.871 -3.151", "Si -0.048 1.871 -3.151", "Ni -3.658 0 0.45", "Si -0.437 -3.662 0.369", "Si -0.437 3.662 0.369", "Si -2.604 -1.882 1.888", "Si -2.604 1.882 1.888", "Ni 3.275 -1.871 -0.299", "Ni 3.275 1.871 -0.299", "Ni 1.212 0 -3.775"]}, "P on the Si site": {"place in the crystal, Å": [-1.033, -2.774, -6.21], "nearest atoms, from there": ["P -0.099 0 0.012", "Ni 1.23 -1.762 0.576", "Ni 1.23 1.762 0.576", "Ni 0.197 0 2.233", "Ni -0.619 -1.821 -1.205", "Ni -0.619 1.821 -1.205", "Ni 0.83 0 -2.151", "Ni -2.283 0 -0.376", "Ni -1.243 -1.851 1.28", "Ni -1.243 1.851 1.28", "Ni 2.772 0 -0.386", "Si 2.505 0 1.899", "Si -2.524 0 1.912", "Si 2.14 -1.842 -1.626", "Si 2.14 1.842 -1.626", "Ni -1.648 0 -2.874", "Si 0.005 -3.681 0.003", "Si 0.005 3.681 0.003", "Si -2.886 -1.855 -1.604", "Si -2.886 1.855 -1.604", "Si -0.397 -1.847 -3.491", "Si -0.397 1.847 -3.491", "Si -0.388 -1.843 3.504", "Si -0.388 1.843 3.504", "Ni 1.877 -1.847 3.099", "Ni 1.877 1.847 3.099"]}, "P on the Ni site 4c (number 1)": {"place in the crystal, Å": [-0.21, -2.774, -1.446], "nearest atoms, from there": ["P -0.063 0 -0.34", "Si 1.235 -1.85 0.706", "Si 1.235 1.85 0.706", "Ni -1.318 -1.787 0.994", "Ni -1.318 1.787 0.994", "Ni -2.392 0 -0.6", "Ni 2.409 0 -0.566", "Si -0.858 0 2.385", "Ni -0.671 0 -2.461", "Ni 1.019 -1.847 -1.619", "Ni 1.019 1.847 -1.619", "Si -1.348 -1.96 -1.363", "Si -1.348 1.96 -1.363", "Ni 1.943 0 1.945", "Si 1.649 0 -2.885", "Ni 0.432 -1.823 2.894", "Ni 0.432 1.823 2.894", "Ni -3.084 0 1.86", "Ni 0.001 -3.685 -0.015", "Ni 0.001 3.685 -0.015", "Ni 3.515 -1.851 1.033", "Ni 3.515 1.851 1.033", "Si -3.634 -1.853 0.648", "Si -3.634 1.853 0.648", "Si 3.687 -1.843 -1.252", "Si 3.687 1.843 -1.252", "Si -3.273 0 -2.876"]}, "P on the Ni site 4c (number 2)": {"place in the crystal, Å": [-0.842, -2.774, -3.926], "nearest atoms, from there": ["P 0.054 0 0.112", "Si -0.105 0 -2.378", "Ni -1.356 -1.727 -0.951", "Ni -1.356 1.727 -0.951", "Si -0.663 -1.974 1.301", "Si -0.663 1.974 1.301", "Ni 0.619 0 2.385", "Si 2.438 0 -0.387", "Ni -1.804 0 1.783", "Ni 1.643 -1.83 0.81", "Ni 1.643 1.83 0.81", "Ni 1.058 -1.898 -1.675", "Ni 1.058 1.898 -1.675", "Si -2.843 0 -0.434", "Ni 2.409 0 -2.672", "Ni -2.423 0 -2.664", "Ni 3.104 0 1.873", "Ni -0.025 -3.715 0.005", "Ni -0.025 3.715 0.005", "Ni -3.224 -1.859 0.839", "Ni -3.224 1.859 0.839", "Ni -0.771 -1.863 -3.49", "Ni -0.771 1.863 -3.49", "Ni -0.771 -1.847 3.536", "Ni -0.771 1.847 3.536", "Si 1.86 -1.851 3.107", "Si 1.86 1.851 3.107"]}, "P on one of Si's sites, near Si on the Ni site 4c (number 1)": {"place of the site that lost its atom, Å": [-0.21, -2.774, -1.446], "nearest atoms, from there": ["Si 0.001 0 -0.334", "Ni -1.202 -1.66 0.982", "Ni -1.202 1.66 0.982", "Si 1.282 -1.875 0.691", "Si 1.282 1.875 0.691", "Ni 2.383 0 -0.569", "Ni -2.389 0 -0.617", "Ni -0.682 0 -2.507", "P -0.932 0 2.476", "Ni 1.015 -1.846 -1.63", "Ni 1.015 1.846 -1.63", "Si -1.332 -1.936 -1.365", "Si -1.332 1.936 -1.365", "Ni 1.959 0 1.908", "Si 1.636 0 -2.882", "Ni 0.43 -1.758 2.889", "Ni 0.43 1.758 2.889", "Ni -3.06 0 1.863", "Ni 0.001 -3.685 -0.009", "Ni 0.001 3.685 -0.009", "Si -3.586 -1.853 0.637", "Si -3.586 1.853 0.637", "Ni 3.545 -1.856 1.038", "Ni 3.545 1.856 1.038", "Si 3.688 -1.843 -1.251", "Si 3.688 1.843 -1.251", "Ni -2.045 -1.856 3.492", "Ni -2.045 1.856 3.492", "Si 1.699 0 4.187", "Ni -0.622 0 4.602", "Si -3.33 0 4.155"]}, "P on one of Si's sites, near Si on the Ni site 4c (number 2)": {"place of the site that lost its atom, Å": [-0.842, -2.774, -3.926], "nearest atoms, from there": ["Si 0.092 0 0.016", "Ni -1.377 -1.718 -0.937", "Ni -1.377 1.718 -0.937", "Si -0.654 -1.958 1.305", "Si -0.654 1.958 1.305", "P -0.274 0 -2.428", "Ni 0.607 0 2.375", "Ni -1.801 0 1.725", "Ni 1.619 -1.792 0.781", "Ni 1.619 1.792 0.781", "Si 2.522 0 -0.401", "Ni 1.016 -1.703 -1.684", "Ni 1.016 1.703 -1.684", "Si -2.861 0 -0.42", "Ni 3.107 0 1.872", "Ni -2.478 0 -2.674", "Ni -0.038 -3.706 0", "Ni -0.038 3.706 0", "Ni 2.561 0 -2.699", "Ni -3.254 -1.864 0.844", "Ni -3.254 1.864 0.844", "Ni -0.808 -1.849 -3.493", "Ni -0.808 1.849 -3.493", "Si 1.853 -1.848 3.091", "Si 1.853 1.848 3.091", "Ni -0.757 -1.841 3.54", "Ni -0.757 1.841 3.54", "Ni 0.645 0 -4.502", "Si 1.945 -1.85 -3.921", "Si 1.945 1.85 -3.921", "Ni -1.833 0 -5.155"]}}, "run_times": ["r²SCAN relaxation of the perfect crystal in our DFT code (12 atoms): 24 s on 8 vCPUs (AMD EPYC).", "r²SCAN relaxations from several starts, without symmetry, in our DFT code, 11 runs (72 to 73 atoms): 447 to 2,673 s each on 16 vCPUs (AMD EPYC 9755, Intel Xeon, Intel Xeon 6975P-C).", "r²SCAN relaxation in our DFT code, 11 runs (192 to 193 atoms): 300 to 1,587 s each on 16 vCPUs (AMD EPYC, AMD EPYC 9755, Intel Xeon, Intel Xeon 6975P-C, Intel Xeon Platinum 8488C).", "r²SCAN search for lower electronic states in our DFT code, 6 runs (72 to 73 atoms): 710 to 1,472 s each on 16 vCPUs (AMD EPYC, Intel Xeon, Intel Xeon 6975P-C).", "PBEsol stresses of the perfect crystal, for its volume, in our DFT code (12 atoms): 58 s on 8 vCPUs (AMD EPYC).", "PBEsol search for lower electronic states in our DFT code, 6 runs (72 to 73 atoms): 309 to 1,525 s each on 16 vCPUs (AMD EPYC, AMD EPYC 9755, Intel Xeon).", "RPBE stresses of the perfect crystal, for its volume, in our DFT code (12 atoms): 58 s on 8 vCPUs (AMD EPYC).", "RPBE search for lower electronic states in our DFT code, in which at least one calculation stopped for want of memory, 5 runs: 446 to 1,031 s each on 16 vCPUs (AMD EPYC, AMD EPYC 9755, Intel Xeon, Intel Xeon 6975P-C).", "RPBE search for lower electronic states in our DFT code, 5 runs (72 to 73 atoms): 21 to 43 s each on one H100.", "r²SCAN residual resistivity in our DFT code, 15 runs (72 to 193 atoms): 237 to 877 s each on 16 vCPUs (AMD EPYC, AMD EPYC 9755, Intel Xeon, Intel Xeon 6975P-C, Intel Xeon Platinum 8488C).", "PBEsol residual resistivity in our DFT code, 6 runs (192 to 193 atoms): 312 to 602 s each on 16 vCPUs (AMD EPYC, Intel Xeon).", "RPBE residual resistivity in our DFT code, 6 runs (192 to 193 atoms): 355 to 764 s each on 16 vCPUs (AMD EPYC, Intel Xeon, Intel Xeon 6975P-C).", "LAK stresses of the perfect crystal, for its volume, in our DFT code (12 atoms): 73 s on 8 vCPUs (AMD EPYC).", "LAK residual resistivity in our DFT code, 6 runs (192 to 193 atoms): 350 to 1,062 s each on 16 vCPUs (AMD EPYC, AMD EPYC 9755).", "r²SCAN single point on the perfect supercell in our DFT code, 2 runs (72 to 192 atoms): 26 to 31 s each on 16 vCPUs (AMD EPYC).", "PBEsol single point on the perfect supercell in our DFT code (192 atoms): 29 s on 16 vCPUs (AMD EPYC).", "RPBE single point on the perfect supercell in our DFT code (192 atoms): 29 s on 16 vCPUs (AMD EPYC).", "r²SCAN stresses of the perfect crystal, for its volume, in our DFT code (12 atoms): 62 s on 8 vCPUs (AMD EPYC).", "RPBE search for lower electronic states in our DFT code (72 atoms): 607 s on 16 vCPUs (Intel Xeon)."]}